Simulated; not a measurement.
{"formula": "Li3IrH6", "space_group": "Pnma", "property": "phonon spectrum", "method": {"name": "harmonic phonons by finite displacements in r²SCAN", "program": "Our DFT code for the forces and phonopy 4.13 for the interpolation, with our own scripts for the force constants and sums", "known_error": "In our tests of r²SCAN, 11 of 136 crystals with a measured structure had an imaginary mode, and in 7 crystals whose lowest mode was at 20i to 73i cm⁻¹, VASP's lay within 9 cm⁻¹ of it."}, "notes": ["The force constants are from frozen waves at 8 distinct wavevectors, on a superlattice that is at least 9 Å across.", "The LO–TO splitting is from Born charges and ε∞ found by perturbation theory in our DFT code with r²SCAN.", "The optical frequencies at Γ are without the shift of the longitudinal modes.", "The zone's boundary is listed only where a wave doubles the cell.", "The dispersion's lines are in the reciprocal axes of the conventional cell, and run from Γ up to the wave that doubles the primitive cell. A point with * is interpolated, which is least sure for the lowest branches, and can make a real mode imaginary. At ζ = 0 the longitudinal modes have their shift for that direction. On a superlattice under 10 Å across, a low mode with * can be off by half or more, as one was in our test of HfVGe. Only the lowest and the highest modes are listed, and … stands for the rest.", "A negative frequency is an imaginary one.", "Wavevectors q are in the reciprocal axes of the conventional cell.", "The values leave out spin–orbit coupling.", "The remaining notes are on the crystal's structure and ground state.", "The gap in r²SCAN is typically 20 to 30% too narrow, by our tests.", "With spin–orbit coupling a gap in r²SCAN is usually too narrow, so it needn't be nearer the real one than the gap without."], "caution": "Some of these results are doubtful; see the notes after them.", "values": {"has_imaginary_modes": true, "most_imaginary_frequency_cm-1": -189, "most_imaginary_at": "Γ", "highest_frequency_cm-1": 2235, "optical_frequencies_at_gamma_cm-1": [-189, -150, 39, 57, 70, 80, 83, 88, 95, 101, 111, 114, 143, 144, 151, 179, 183, 196, 203, 206, 211, 221, 222, 223, 243, 243, 244, 256, 257, 261, 270, 275, 283, 285, 290, 293, 301, 305, 310, 314, 329, 332, 334, 343, 356, 375, 376, 386, 392, 396, 400, 424, 427, 457, 466, 466, 478, 707, 710, 713, 719, 732, 733, 734, 736, 757, 759, 761, 763, 795, 800, 803, 813, 838, 840, 843, 846, 874, 877, 877, 882, 883, 886, 886, 888, 949, 951, 952, 952, 1061, 1062, 1063, 1071, 1718, 1730, 1745, 1769, 1798, 1803, 1824, 1855, 1863, 1865, 1927, 1928, 2100, 2102, 2107, 2109, 2125, 2126, 2129, 2129, 2228, 2229, 2231, 2233], "highest_longitudinal_frequency_at_gamma_cm-1": 2234, "frequencies_at_zone_boundary_cm-1": {"q = (1/2, 0, 0)": [-174, -174, 32, 32, 41, 41, 75, 75, 76, 76, 81, 81, 114, 114, 125, 125, 166, 166, 168, 168, 196, 196, 212, 212, 216, 216, 232, 232, 244, 244, 259, 259, 281, 281, 286, 286, 298, 298, 303, 303, 307, 307, 316, 316, 332, 332, 374, 374, 377, 377, 392, 392, 394, 394, 432, 432, 463, 463, 473, 473, 708, 708, 716, 716, 732, 732, 735, 735, 759, 759, 761, 761, 798, 798, 809, 809, 839, 839, 844, 844, 875, 875, 881, 881, 884, 884, 887, 887, 951, 951, 952, 952, 1061, 1061, 1067, 1067, 1721, 1721, 1761, 1761, 1799, 1799, 1858, 1858, 1880, 1880, 1932, 1932, 2101, 2101, 2109, 2109, 2125, 2125, 2130, 2130, 2230, 2230, 2231, 2231], "q = (1/2, 0, 1/2)": [-135, -135, -56, -56, 64, 64, 68, 68, 72, 72, 73, 73, 91, 91, 96, 96, 162, 162, 169, 169, 193, 193, 213, 213, 221, 221, 226, 226, 241, 241, 275, 275, 278, 278, 289, 289, 299, 299, 301, 301, 303, 303, 306, 306, 352, 352, 358, 358, 376, 376, 394, 394, 415, 415, 416, 416, 462, 462, 478, 478, 711, 711, 714, 714, 733, 733, 734, 734, 759, 759, 761, 761, 800, 800, 804, 804, 839, 839, 844, 844, 876, 876, 880, 880, 884, 884, 886, 886, 951, 951, 952, 952, 1063, 1063, 1064, 1064, 1723, 1723, 1759, 1759, 1809, 1809, 1834, 1834, 1913, 1913, 1915, 1915, 2101, 2101, 2109, 2109, 2125, 2125, 2130, 2130, 2230, 2230, 2232, 2232], "q = (0, 0, 1/2)": [-129, -129, -55, -55, 46, 46, 56, 56, 75, 75, 77, 77, 86, 86, 106, 106, 150, 150, 196, 196, 196, 196, 211, 211, 225, 225, 235, 235, 239, 239, 244, 244, 265, 265, 281, 281, 294, 294, 302, 302, 314, 314, 333, 333, 338, 338, 371, 371, 376, 376, 394, 394, 396, 396, 419, 419, 463, 463, 481, 481, 712, 712, 714, 714, 733, 733, 735, 735, 758, 758, 762, 762, 798, 798, 807, 807, 838, 838, 844, 844, 875, 875, 882, 882, 884, 884, 887, 887, 950, 950, 953, 953, 1061, 1061, 1066, 1066, 1724, 1724, 1758, 1758, 1799, 1799, 1842, 1842, 1899, 1899, 1935, 1935, 2101, 2101, 2108, 2108, 2126, 2126, 2129, 2129, 2229, 2229, 2233, 2233], "q = (0, 1/2, 0)": [42, 42, 65, 65, 80, 80, 86, 86, 99, 99, 102, 102, 113, 113, 114, 114, 133, 133, 141, 141, 208, 208, 224, 224, 232, 232, 245, 245, 250, 250, 272, 272, 278, 278, 281, 281, 295, 295, 298, 298, 300, 300, 324, 324, 350, 350, 351, 351, 397, 397, 421, 421, 436, 436, 447, 447, 467, 467, 478, 478, 718, 718, 721, 721, 729, 729, 732, 732, 736, 736, 738, 738, 790, 790, 794, 794, 845, 845, 845, 845, 873, 873, 879, 879, 898, 898, 899, 899, 934, 934, 936, 936, 1061, 1061, 1064, 1064, 1731, 1731, 1737, 1737, 1815, 1815, 1840, 1840, 1889, 1889, 1894, 1894, 2114, 2114, 2114, 2114, 2124, 2124, 2124, 2124, 2228, 2228, 2230, 2230], "q = (1/2, 1/2, 0)": [46, 46, 46, 46, 90, 90, 90, 90, 102, 102, 102, 102, 110, 110, 110, 110, 143, 143, 143, 143, 203, 203, 203, 203, 240, 240, 240, 240, 262, 262, 262, 262, 277, 277, 277, 277, 300, 300, 300, 300, 324, 324, 324, 324, 346, 346, 346, 346, 412, 412, 412, 412, 439, 439, 439, 439, 473, 473, 473, 473, 720, 720, 720, 720, 731, 731, 731, 731, 736, 736, 736, 736, 793, 793, 793, 793, 845, 845, 845, 845, 876, 876, 876, 876, 898, 898, 898, 898, 935, 935, 935, 935, 1063, 1063, 1063, 1063, 1734, 1734, 1734, 1734, 1822, 1822, 1822, 1822, 1895, 1895, 1895, 1895, 2114, 2114, 2114, 2114, 2124, 2124, 2124, 2124, 2229, 2229, 2229, 2229], "q = (0, 1/2, 1/2)": [54, 54, 60, 60, 77, 77, 89, 89, 90, 90, 104, 104, 114, 114, 121, 121, 135, 135, 152, 152, 201, 201, 218, 218, 234, 234, 235, 235, 250, 250, 262, 262, 275, 275, 277, 277, 286, 286, 304, 304, 319, 319, 331, 331, 343, 343, 373, 373, 396, 396, 423, 423, 441, 441, 451, 451, 461, 461, 466, 466, 719, 719, 720, 720, 730, 730, 732, 732, 735, 735, 738, 738, 791, 791, 795, 795, 845, 845, 846, 846, 874, 874, 878, 878, 898, 898, 899, 899, 934, 934, 936, 936, 1061, 1061, 1064, 1064, 1732, 1732, 1732, 1732, 1823, 1823, 1828, 1828, 1886, 1886, 1901, 1901, 2114, 2114, 2114, 2114, 2124, 2124, 2125, 2125, 2228, 2228, 2230, 2230], "q = (1/2, 1/2, 1/2)": [55, 55, 55, 55, 83, 83, 83, 83, 100, 100, 100, 100, 114, 114, 114, 114, 145, 145, 145, 145, 199, 199, 199, 199, 243, 243, 243, 243, 256, 256, 256, 256, 271, 271, 271, 271, 306, 306, 306, 306, 318, 318, 318, 318, 356, 356, 356, 356, 413, 413, 413, 413, 450, 450, 450, 450, 460, 460, 460, 460, 720, 720, 720, 720, 730, 730, 730, 730, 736, 736, 736, 736, 793, 793, 793, 793, 846, 846, 846, 846, 876, 876, 876, 876, 898, 898, 898, 898, 935, 935, 935, 935, 1063, 1063, 1063, 1063, 1733, 1733, 1733, 1733, 1820, 1820, 1820, 1820, 1896, 1896, 1896, 1896, 2115, 2115, 2115, 2115, 2124, 2124, 2124, 2124, 2229, 2229, 2229, 2229]}, "dispersion_cm-1": {"(ζ, 0, 0)": {"ζ = 0": [-189, -150, 0, 0, 0, 39, 57, 70, 80, 83, 88, 95, 101, 111, 114, 144, 144, "…", 2129, 2229, 2229, 2231, 2233], "ζ = 1/4*": [-185, -159, 18, 23, 39, 42, 53, 73, 79, 81, 85, 97, 105, 112, 113, "…", 2129, 2229, 2230, 2230, 2233], "ζ = 1/2": [-174, -174, 32, 32, 41, 41, 75, 75, 76, 76, 81, 81, 113, 113, 125, 125, 166, 166, 168, 168, 196, 196, 212, 212, 216, 216, 232, 232, 244, 244, "…", 2109, 2109, 2125, 2125, 2130, 2130, 2230, 2230, 2231, 2231]}, "(0, ζ, 0)": {"ζ = 0": [-189, -150, 0, 0, 0, 39, 57, 70, 80, 83, 88, 95, 101, 111, 114, 143, 151, "…", 2129, 2228, 2229, 2231, 2233], "ζ = 1/4*": [-144, -110, 35, 41, 64, 68, 75, 87, 92, 95, 100, 102, 107, 108, 109, "…", 2134, 2228, 2229, 2231, 2231], "ζ = 1/2": [42, 42, 65, 65, 79, 79, 86, 86, 99, 99, 102, 102, 113, 113, 114, 114, 133, 133, 141, 141, 208, 208, 224, 224, 232, 232, 245, 245, 250, 250, "…", 2114, 2114, 2114, 2114, 2124, 2124, 2124, 2124, 2228, 2228, 2230, 2230]}, "(0, 0, ζ)": {"ζ = 0": [-189, -150, 0, 0, 0, 39, 57, 70, 81, 83, 88, 95, 101, 111, 114, 143, 144, "…", 2129, 2228, 2229, 2233, 2234], "ζ = 1/4*": [-174, -130, -49, 23, 24, 41, 65, 66, 67, 76, 80, 97, 97, 103, 112, "…", 2129, 2228, 2229, 2233, 2234], "ζ = 1/2": [-129, -129, -55, -55, 46, 46, 56, 56, 75, 75, 77, 77, 86, 86, 106, 106, 150, 150, 196, 196, 196, 196, 211, 211, 225, 225, 235, 235, 239, 239, "…", 2108, 2108, 2126, 2126, 2129, 2129, 2229, 2229, 2233, 2233]}}, "density_of_states": {"bin_width_cm-1": 200, "percent_of_modes": [16, 25, 8, 12, 14, 3, 0, 0, 4, 6, 7, 3], "percent_imaginary": 1.6}, "mean_frequency_cm-1": null, "zero_point_energy_meV_per_atom": null, "vibrational_entropy_J_per_K_mol_atoms": null, "isochoric_heat_capacity_J_per_K_mol_atoms": null}, "structure": {"cell": {"a": 8.464, "b": 4.742, "c": 8.501}, "sites": [["Li", "4c", 0.0401, 0.25, 0.1323], ["Li", "4c", 0.2292, 0.25, 0.7435], ["Li", "4c", 0.3977, 0.25, 0.0227], ["Ir", "4c", 0.2245, 0.25, 0.3971], ["H", "4c", 0.115, 0.25, 0.5585], ["H", "4c", 0.3294, 0.25, 0.2346], ["H", "8d", 0.1037, 0.0071, 0.3241], ["H", "8d", 0.1559, 0.5033, 0.9688]], "relaxed_in": "r²SCAN", "starting_structure": "a calculated one from the Materials Project"}, "ground_state": {"method": "r²SCAN", "program": "our DFT code", "energy_above_hull_meV_per_atom": 0, "magnetic_order": "none"}, "notes_on_the_results": {"notes": ["There are imaginary modes at 4 of the 8 wavevectors that were calculated. The lowest calculated mode is 189i cm⁻¹ at Γ. It has 88% of its kinetic energy on H. H moves furthest. So the crystal would distort at 0 K, unless zero-point motion prevents it. Heat can make such a structure stable, which harmonic phonons can't show.", "The sums over the modes don't count as values, since they need every mode to be real. With every imaginary mode, which is 1.6% of all, taken as a real one of the same size, the sums over the zone give a mean frequency of 776 cm⁻¹, a zero-point energy of 144.3 meV per atom, and at 298 K an entropy of 14.0 and a heat capacity of 13.1 J/(K·mol of atoms). The lowest gap in the spectrum runs from 494 to 707 cm⁻¹."]}, "run_times": {"this_property": ["Our DFT code, r²SCAN single point (40 atoms, 32 k-points): 14 s on 4 vCPUs (AMD EPYC).", "Our DFT code, r²SCAN single point, 150 runs: from 7 s (40 atoms, 32 k-points) to 18 s (80 atoms, 16 k-points) on 16 vCPUs (AMD EPYC), summing to 31 min.", "Our DFT code, r²SCAN DFPT permittivity and Born charges with their ground state (40 atoms, 24 k-points, further k-points of its own for the field's response): 22 s on 16 vCPUs (AMD EPYC).", "phonopy, phonon spectrum and thermal properties from given force constants (40 atoms): 15 s on 4 vCPUs (AMD EPYC).", "phonopy, phonon density of states from given force constants (40 atoms): 6 s on 4 vCPUs (AMD EPYC).", "phonopy, phonon dispersion from given force constants (40 atoms): 3 s on 4 vCPUs (AMD EPYC).", "Together these used 8.4 vCPU-hours."]}}